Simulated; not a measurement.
{"property": "core-level binding energies and their shifts (XPS)", "surface": "bare α-Al₂O₃(0001)", "species": "BCl3 (boron trichloride), adsorbed whole. Its B is bonded to 1 O of the surface; 2 of its Cl are each bonded to 1 Al of the surface. Within the slab 1 Al–O bond opened.", "structure_from": "r²SCAN+rVV10 in our DFT code relaxed it, after a search with a learned potential. It's the lowest structure found in which the adsorbate stays whole, but the search also met a lower product of a reaction. In that functional it lies at -2.08 eV from the clean slab and the free adsorbate.", "series": ["Core levels after adsorption of chlorinating gases on bare α-Al₂O₃(0001), changing the gas", "Core levels after adsorption of compounds of B on bare α-Al₂O₃(0001), changing the ligands", "Core levels after adsorption of the compounds MCl3 on bare α-Al₂O₃(0001), changing the central atom M", "Core levels after adsorption of BCl3 on bare oxides, changing the oxide", "Core levels after adsorption of BCl3 on bare Al₂O₃, changing its form and face", "Core levels after adsorption of BCl3 on α-Al₂O₃(0001), changing how the surface is ended"], "slab": "The slab was cut from the bulk crystal, with 4 Al–O₃–Al layers, of which the lowest is held. Its back is bare and relaxed. Here its cell has 56 Al, 84 O, B and 3 Cl in all, on 1.37 nm², which makes 0.73 of the added species per nm².", "definition": "A binding energy is the energy that takes one electron out of that atom's core shell, with the other electrons relaxed and the nuclei held, as in the main line of an X-ray photoelectron spectrum (XPS). It counts from the clean face's vacuum level, with the substrate's own lines held where they are on the clean face, as spectra are aligned in practice. A measured spectrum counts from the sample's Fermi level, and so lies several eV lower, so it's the distances between the lines here, the substrate's included, that compare with one. A shift is this line less the other, so that a positive one is a higher binding energy. Its initial-state part is the change in the depth of the shell's Kohn–Sham level without a hole, and its final-state part is the rest, which is negative where the hole is better screened. Satellites, multiplets and vibrations are left out.", "method": "Plane-wave PAW DFT in VASP 6.6.1, in r²SCAN, HSE06 and PBEsol, all on that one structure, with a cutoff of 450 eV, real-space projectors, Gaussian smearing of 0.05 eV, the Γ point, and the Coulomb kernel cut off across the vacuum. The PAW files are Al_GW, O, B and Cl_GW. Each energy is the difference of two self-consistent total energies, with and without the hole (ΔSCF). The hole is spherical and has no spin, and the rest of the core is frozen. The runs have no spin. The electron leaves the slab. Our own classical correction turns the thin slab, with a hole in every cell, into a thick solid with one hole. It treats the hole as a charge in a layered dielectric (after Komsa and Pasquarello, Phys. Rev. Lett. 110, 095505, 2013), whose permittivity is the slab's own answer to a field in r²SCAN. With a hole the bands' fillings are held, with few or no empty bands, so VASP's warnings of too few bands and of their order are expected. The energy is minimised until a step gains under 3 meV, or for at most 16 steps (twice, if those still gain over 30), in PBEsol from the ground state's orbitals, and then in each other functional from the last one's. That aims at the state which grows out of the ground state, though where the hole pulls an empty level down, electrons can drift into it. Charges are Bader's, from critic2, and count the hole's own. They're only a rough guide to a shift, since a hole makes its atom's basin swell, and the border between two atoms of one element moves easily. So a species' gain of Bader electrons overstates what the hole draws from the slab, most of all where its atom is bonded to the surface. A bond here is a distance within about 0.4 Å of the sum of two covalent radii.", "scale": "The calculation gives only differences, so each functional is made to match one measured line of each element, which no shift depends on: B 1s at 199.98 eV in BCl3 gas (as given by Beach, 1985); Cl 2p3/2 at 207.39 eV in HCl gas (as given by Beach, 1985); O 1s at 539.9 eV in H2O gas (as given by Ozaki et al., 2016); Al 2p3/2 at 72.7 eV from the Fermi level in aluminium (as given by Preobrajenski et al., 2021), with HSE06 made to match r²SCAN on AlCl3 gas instead. ", "known_errors": "Our lab check was on OH, water and small molecules on oxides, half of them on TiO₂. r²SCAN missed 14 measured shifts between two lines of one element in one sample by 0.30 eV on average, or 11% of their mean size (HSE06 by 0.31 eV and PBEsol by 0.29 eV), and by 1.1 at most, and had the right sign in 14 of the 14 of 0.2 eV or more. It missed 4 distances between lines of unlike elements by 0.34 eV on average, or 0.16% (HSE06 by 0.26 eV and PBEsol by 0.53 eV), and by 0.5 at most. That met our own marks. It had no case like this one, with such a species on this sort of substrate, so these values' errors may be larger. The scale of Al is set in a metallic crystal, and carries over to other materials less well. On such scales r²SCAN's binding energies of gases were off from measurements by -0.1 to +0.1 eV for Sn, -1.2 to -0.3 eV for Ti, -1.1 to -0.3 eV for Cr, +0.3 to +0.4 eV for Fe and +0.2 to +0.9 eV for Co (at most 0.3%), and no other element was tested. A distance between such a line and another element's has that error too, and shifts between like compounds should be surer. On the molecules by which we chose the PAW files, r²SCAN's shifts differed on average from those of all-electron PySCF, whose whole core relaxes, by 0.10 eV for B (3%; 5 molecules; 0.12 eV in the final-state part alone), 0.09 eV for Cl (3%; 7 molecules; 0.03 eV in the final-state part alone), 0.03 eV for O (2%; 8 molecules; 0.05 eV in the final-state part alone) and 0.15 eV for Al (6%; 6 molecules; 0.09 eV in the final-state part alone). In tests on a few insulators and semiconductors, a line moved by 0.03 eV on average and 0.16 at most with the holes twice as far apart, at the same coverage (21 holes, in PBEsol); by 0.03 eV on average and 0.10 at most with a thicker slab (9 holes, in PBEsol); by 0.01 eV on average and 0.08 at most with a finer k-mesh (15 holes, in PBEsol); by 0.03 eV on average and 0.13 at most with a cutoff of 600 eV and exact projectors (9 holes, in r²SCAN). Between our thin slabs of one compound, the distance of the substrate's own lines from each other varies by up to about 0.4 eV (0.7 in SrTiO₃). No shift of a surface species from a free molecule was checked against measurements, and such a one also has the error of the face's vacuum level. The lines are for this coverage, and include the field of the species in the other cells. In three PBEsol tests outside metals, a quarter of the coverage moved a line by 0.14 to 0.37 eV, or 14 to 27% of the species' change to the vacuum level. A line also depends on its structure: bonds 0.02 Å shorter moved one molecule's Hf 4f by 0.22 eV.", "substrate": {"about": "Its own lines are of a hole on one atom near the clean slab's middle, which is only 3 Å under its outermost atoms, moved by their initial-state shifts to the mean of that element's atoms there.", "binding_energy_eV": {"Al 2p3/2": {"r²SCAN": 78.69, "HSE06": 78.57, "PBEsol": 78.47}, "O 1s": {"r²SCAN": 535.34, "HSE06": 535.24, "PBEsol": 535.46}}, "electronic_permittivity_in_the_slab's_middle_in_r²SCAN": 3.2, "change_of_the_vacuum_level_from_the_clean_face's_in_r²SCAN_eV": 0.08}, "lines": [{"line": "B 1s", "atom": "B1", "which_is": "B in BCl3, bonded to 3 Cl, and to O of the surface", "atoms_like_it_with_itself": 1, "bond_lengths_ang": {"Cl": [1.92, 1.92, 2.0], "surface O": [1.39]}, "height_over_the_clean_face's_outermost_heavy_atom_ang": 1.7, "binding_energy_eV": {"r²SCAN": 199.2, "HSE06": 199.17, "PBEsol": 199.17}, "shifts": [{"from": "free BCl3's B bonded to 3 Cl", "eV": {"r²SCAN": -0.78, "HSE06": -0.81, "PBEsol": -0.81}, "initial-state_part_in_r²SCAN_eV": 0.39, "final-state_part_in_r²SCAN_eV": -1.17}], "in_r²SCAN": {"bader_charge_without_and_with_the_hole_e": [2.12, 1.07], "species'_gain_of_bader_electrons_with_the_hole": 0.5, "correction_for_the_hole's_images_already_included_eV": 2.44}}, {"line": "Cl 2p3/2", "atom": "Cl2", "which_is": "Cl in BCl3, bonded to B, and to Al of the surface", "atoms_like_it_with_itself": 2, "bond_lengths_ang": {"B": [1.92], "surface Al": [2.43]}, "height_over_the_clean_face's_outermost_heavy_atom_ang": 2.4, "binding_energy_eV": {"r²SCAN": 205.6, "HSE06": 205.59, "PBEsol": 205.58}, "shifts": [{"from": "free BCl3's Cl bonded to B", "eV": {"r²SCAN": -1.27, "HSE06": -1.3, "PBEsol": -1.29}, "initial-state_part_in_r²SCAN_eV": 0.01, "final-state_part_in_r²SCAN_eV": -1.28}], "in_r²SCAN": {"bader_charge_without_and_with_the_hole_e": [-0.73, 0.0], "species'_gain_of_bader_electrons_with_the_hole": 0.17, "range_of_the_like_atoms'_initial-state_shifts_from_this_one_eV": [0.0, 0.12], "correction_for_the_hole's_images_already_included_eV": 2.46}}, {"line": "Cl 2p3/2", "atom": "Cl3", "which_is": "Cl in BCl3, bonded to B", "atoms_like_it_with_itself": 1, "bond_lengths_ang": {"B": [1.92]}, "height_over_the_clean_face's_outermost_heavy_atom_ang": 2.4, "binding_energy_eV": {"r²SCAN": 205.05, "HSE06": 205.03, "PBEsol": 205.04}, "shifts": [{"from": "free BCl3's Cl bonded to B", "eV": {"r²SCAN": -1.83, "HSE06": -1.86, "PBEsol": -1.83}, "initial-state_part_in_r²SCAN_eV": -0.49, "final-state_part_in_r²SCAN_eV": -1.34}], "in_r²SCAN": {"bader_charge_without_and_with_the_hole_e": [-0.71, 0.01], "species'_gain_of_bader_electrons_with_the_hole": 0.16, "correction_for_the_hole's_images_already_included_eV": 2.47}}, {"line": "O 1s", "atom": "O4", "which_is": "surface O bonded to 2 Al, and to B of the species", "atoms_like_it_with_itself": 1, "bond_lengths_ang": {"Al": [1.83, 1.99], "species B": [1.39]}, "height_over_the_clean_face's_outermost_heavy_atom_ang": 0.4, "binding_energy_eV": {"r²SCAN": 537.53, "HSE06": 537.45, "PBEsol": 537.56}, "shifts": [{"from": "the substrate's own line", "eV": {"r²SCAN": 2.19, "HSE06": 2.22, "PBEsol": 2.1}, "initial-state_part_in_r²SCAN_eV": 1.89, "final-state_part_in_r²SCAN_eV": 0.3}], "in_r²SCAN": {"bader_charge_without_and_with_the_hole_e": [-1.65, -0.96], "correction_for_the_hole's_images_already_included_eV": 2.32}}, {"line": "Al 2p3/2", "atom": "Al5", "which_is": "surface Al bonded to 3 O, and to Cl of the species", "atoms_like_it_with_itself": 1, "bond_lengths_ang": {"O": [1.71, 1.71, 1.71], "species Cl": [2.43]}, "height_over_the_clean_face's_outermost_heavy_atom_ang": 0.3, "binding_energy_eV": {"r²SCAN": 78.97, "HSE06": 78.92, "PBEsol": 78.82}, "shifts": [{"from": "the substrate's own line", "eV": {"r²SCAN": 0.28, "HSE06": 0.35, "PBEsol": 0.35}, "initial-state_part_in_r²SCAN_eV": -0.03, "final-state_part_in_r²SCAN_eV": 0.31}], "in_r²SCAN": {"bader_charge_without_and_with_the_hole_e": [2.46, 2.87], "correction_for_the_hole's_images_already_included_eV": 2.23}}, {"line": "Al 2p3/2", "atom": "Al6", "which_is": "surface Al bonded to 3 O, and to Cl of the species", "atoms_like_it_with_itself": 1, "bond_lengths_ang": {"O": [1.69, 1.7, 1.83], "species Cl": [2.32]}, "height_over_the_clean_face's_outermost_heavy_atom_ang": 0.5, "binding_energy_eV": {"r²SCAN": 79.6, "HSE06": 79.54, "PBEsol": 79.42}, "shifts": [{"from": "the substrate's own line", "eV": {"r²SCAN": 0.91, "HSE06": 0.97, "PBEsol": 0.94}, "initial-state_part_in_r²SCAN_eV": 0.61, "final-state_part_in_r²SCAN_eV": 0.3}], "in_r²SCAN": {"bader_charge_without_and_with_the_hole_e": [2.46, 2.87], "correction_for_the_hole's_images_already_included_eV": 2.27}}, {"line": "Al 2p3/2", "atom": "Al7", "which_is": "surface Al bonded to 5 O", "atoms_like_it_with_itself": 1, "bond_lengths_ang": {"O": [1.8, 1.85, 1.85, 1.86, 1.9]}, "height_over_the_clean_face's_outermost_heavy_atom_ang": -1.5, "binding_energy_eV": {"r²SCAN": 78.98, "HSE06": 78.89, "PBEsol": 78.79}, "shifts": [{"from": "the substrate's own line", "eV": {"r²SCAN": 0.29, "HSE06": 0.31, "PBEsol": 0.31}, "initial-state_part_in_r²SCAN_eV": 0.15, "final-state_part_in_r²SCAN_eV": 0.14}], "in_r²SCAN": {"bader_charge_without_and_with_the_hole_e": [2.5, 2.96], "correction_for_the_hole's_images_already_included_eV": 2.11}}], "agreement_of_the_functionals": {"shifts_whose_sign_they_agree_on": 7, "shifts_whose_sign_they_disagree_on": 0, "their_mean_span": "0.05 eV, or 5% of the shifts' mean size"}, "clean_face's_top_atoms'_binding_energies_in_r²SCAN_eV": ["Al bonded to 3 O, 0.0 Å deep: 79.04", "O bonded to 3 Al, 0.1 Å deep: 535.48", "Al bonded to 6 O, 1.0 Å deep: 78.19", "Al bonded to 6 O, 1.3 Å deep: 78.65"], "structure": {"about": "In Å, with z along the outward normal. The atoms with lines are numbered, and the rest of the species and the slab's nearest atoms follow.", "cell_ang": [[12.576, 0.0, 0.0], [-6.288, 10.891, 0.0], [0.0, 0.0, 20.0]], "atoms": ["B1 0.00 0.00 0.00", "Cl2 1.21 -1.32 0.68", "Cl3 0.76 1.64 0.65", "O4 -0.45 -0.20 -1.30", "Al5 2.30 -1.52 -1.48", "Al6 -2.24 0.11 -1.25", "Al7 -0.31 -2.17 -3.22", "Cl -1.73 -0.14 0.99", "O -2.42 1.69 -1.86", "O -3.37 -0.99 -1.87", "O 3.87 -2.10 -1.85", "O 2.06 0.12 -1.92", "O 1.03 -2.54 -2.01", "O 0.06 -3.70 -4.08", "O 0.78 -0.90 -4.01", "O -1.89 -1.59 -4.01", "O -1.46 -2.91 -1.90", "Al 0.59 0.60 -2.80", "O 0.19 2.15 -2.04", "Al 1.44 3.11 -1.47", "Al 1.48 -4.12 -2.75", "Al -3.02 -2.53 -2.72", "O -0.85 0.98 -3.98", "Al -3.93 2.10 -2.73", "Al -1.24 -4.59 -1.75", "O -5.05 1.00 -1.85", "Al 5.02 -1.01 -2.71", "O 3.66 -0.54 -4.02", "O 2.57 -3.17 -4.04", "O 2.97 -4.53 -1.85", "O 4.64 0.52 -1.86", "O -2.73 -4.01 -4.00"]}, "run_times": ["the ground state of a slab in VASP, in PBEsol and then r²SCAN and then HSE06, with its answer to a field (144 atoms): 1,132 s on 16 vCPUs (AMD EPYC).", "a core hole of a slab in VASP, in PBEsol and then r²SCAN and then HSE06, 7 runs (144 atoms): 445 to 1,226 s each on 16 vCPUs (AMD EPYC, Intel Xeon)."]}